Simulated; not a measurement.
{"material": "amorphous SiO₂/largely crystalline HfO₂ with an oxide layer of Gd", "family": "dipole layers between amorphous silica and largely crystalline hafnia", "design": {"dopant": "Gd", "codopant": null, "share": 50}, "added_cations_1e14_per_cm2": {"Gd": 7.26}, "method": "Learned potentials made this structure. NEP89 quenched the two films, and PET-MAD relaxed them, and then, with every mass set to 25 u, melted the middle of the stack at 5000 K, held it at 3200 K for 4.5 ps, cooled it to 1400 K in 9 ps and then to 100 K, and relaxed it. r²SCAN in VASP at 420 eV (PAW, Γ point, dipole correction) then relaxed it for up to 12 steps, towards 0.12 eV/Å. Atoms tagged 0 stayed where the potentials put them, and those tagged 2 moved as one body. A threshold shift is the vacuum step of a blank, which is the same stack with a layer of HfO₂, less this stack's. The learned potential is poor for open 4f shells, so it melted Y in place of Gd, and only the DFT relaxation tells the two apart. There Gd is trivalent, with its 4f electrons held in the core, so their levels are left out of the gap. Our DFT code has no PAW file of Eu, Gd or Yb with 4f in the core, so VASP calculated these cells. The undoped ones are our DFT code's.", "check_against_measurements": "This method missed its check: for six elements, differences between mean shifts were 0.32 V off, where 0.25 was allowed and predicting no change gives 0.44. That supports a large change's direction, and not its size. The other quantities are unchecked. Measured with Gd alone, in other stacks: about −0.35 V from a cap of unknown dose, though +0.11 V without the gate's silicon overlayer (Caraveo-Frescas et al., Applied Physics Letters, 2012).", "limits": "There is no silicon channel, gate metal or fixed charge, and the layer was put at the interface by hand. The potentials have no explicit long-range electrostatics. PET-MAD's energies favour large dipoles more than r²SCAN's do, so it probably exaggerates differences between layers. The slab's free faces can set its gap. The melt's height is fixed by an assumed volume for each oxide, which the added thickness mostly repeats.", "note": "This is one small glass. Its step scatters from glass to glass by 0.6 to 1.2 V, depending on the layer, so only the mean of many is a prediction. A state's shares are of its weight inside VASP's PAW spheres, and another division would give other shares.", "zero_of_the_shifts": "The blank only adds HfO₂ to HfO₂, which should shift nothing, yet its vacuum step lies 0.26 ± 0.05 V from that of the stack with no layer, for an unknown cause. So the zero of these shifts is unsure by about that much, and those from the blank were mostly more negative than the measured ones.", "threshold_shift_of_all_cells_V": {"mean": -0.396, "standard_error": 0.07, "cells": 127, "mean_from_the_stack_with_no_layer": -0.132}, "r2SCAN": {"vacuum_step_hafnia_less_silica_eV": -0.064, "slab_gap_eV": 3.944, "highest_filled_state_shares": {"O": 0.95, "Si": 0.0, "Hf": 0.05, "Gd": 0.0}, "lowest_empty_state_shares": {"O": 0.24, "Si": 0.06, "Hf": 0.31, "Gd": 0.39}, "threshold_shift_V": -0.905, "largest_force_left_eV_per_angstrom": 0.11, "dopants": {"Gd": {"effective_coordination_number": 5.29, "oxygen_bond_angstrom": 2.281, "share_of_its_oxygens_on_Si": 0.54, "share_of_its_oxygens_on_Hf": 0.63}}, "Si_O_Si_bridges": 39, "oxygens_on_one_Si": 18, "O_O_bonds": 0}, "structure_from_the_learned_potentials": {"cell_angstrom": [10.5, 10.5, 30.0], "elements": "O O O Si O O Si O O Si Si Si O O Si Si O Si O Si O Si Si Si O O Si O Si O O O Si Si O O Si O O Si O O Si O O O O O O O O O O Si O Si Si O O Si O O O O O O O O Si O O O O Hf Hf O O O O O O O O Hf Hf O O Hf O O O Hf O O O O Hf Hf O O O O Hf O Hf O O O Hf O Hf Hf O O O O O Hf Hf Hf O O O Hf Hf O O Hf O Hf O O O Hf O Hf O O O O Hf O Hf O O Gd Gd Gd Gd O O O O O O Gd Gd O O O Gd O O Gd", "tags": "01101111001111000100001000001101110101111011110100001100111001111000101021211221222121121211111111222211122221221211122112212211122222112112221111111111111111111111", "positions_angstrom": [[9.99, 1.163, 5.681], [6.856, 1.5, 11.182], [2.01, 6.169, 14.237], [6.334, 0.602, 7.47], [10.274, 8.239, 9.649], [4.715, 6.114, 14.541], [10.351, 3.407, 12.067], [0.181, 7.79, 12.015], [8.33, 4.993, 8.173], [7.31, 4.896, 9.437], [10.436, 1.887, 9.612], [3.945, 8.75, 9.92], [9.102, 1.086, 9.941], [9.011, 2.572, 12.44], [10.016, 8.405, 8.061], [2.273, 7.023, 7.291], [2.165, 5.665, 6.392], [3.369, 7.018, 14.536], [5.89, 4.426, 8.757], [10.462, 2.546, 6.47], [2.137, 4.033, 8.462], [7.879, 7.685, 6.247], [2.904, 3.205, 11.882], [8.198, 4.75, 6.556], [9.816, 9.944, 7.56], [5.176, 10.099, 6.918], [4.969, 8.501, 7.14], [7.59, 0.715, 6.452], [7.487, 2.841, 11.834], [7.2, 6.304, 10.167], [8.616, 7.689, 7.685], [3.548, 3.262, 13.37], [7.394, 3.178, 16.595], [0.95, 7.566, 10.637], [2.608, 6.528, 8.816], [10.49, 3.319, 10.43], [9.007, 10.452, 6.235], [3.476, 2.031, 10.947], [2.904, 4.55, 10.948], [7.665, 0.396, 10.285], [2.685, 10.376, 12.181], [3.49, 7.952, 6.696], [2.91, 3.286, 17.148], [3.44, 8.281, 13.514], [7.747, 3.842, 10.584], [4.746, 8.75, 11.321], [8.546, 9.016, 5.484], [5.071, 1.841, 19.884], [6.987, 0.029, 8.835], [0.841, 7.789, 7.34], [8.214, 6.169, 5.713], [1.482, 3.083, 6.109], [2.417, 8.23, 10.438], [4.101, 9.475, 12.649], [6.249, 7.796, 6.402], [5.566, 3.624, 7.358], [2.128, 5.173, 9.638], [10.455, 4.66, 13.09], [1.188, 0.955, 10.122], [2.477, 4.132, 6.877], [10.492, 2.224, 8.052], [7.824, 9.579, 11.131], [0.508, 1.766, 14.859], [3.528, 10.303, 9.599], [1.367, 2.752, 12.403], [5.664, 2.043, 7.67], [4.088, 3.887, 6.73], [4.992, 8.235, 8.729], [2.668, 0.652, 10.682], [6.736, 4.058, 6.309], [0.858, 5.943, 10.335], [9.41, 3.754, 6.126], [3.658, 0.411, 22.503], [8.443, 0.462, 20.132], [2.246, 5.667, 22.988], [2.607, 2.116, 20.872], [7.97, 9.078, 20.776], [8.866, 2.169, 24.467], [8.868, 9.165, 24.468], [1.408, 2.74, 17.236], [1.13, 0.418, 22.702], [6.382, 3.919, 22.703], [0.809, 9.168, 24.514], [5.428, 1.386, 17.98], [10.162, 0.417, 24.094], [7.022, 7.689, 16.036], [1.967, 8.466, 18.093], [2.247, 9.167, 22.988], [0.135, 7.416, 19.712], [8.867, 5.669, 24.47], [1.272, 10.427, 16.587], [10.32, 1.445, 17.006], [3.614, 0.275, 18.469], [3.78, 6.919, 19.081], [4.035, 2.222, 16.626], [6.584, 3.222, 18.027], [1.338, 0.031, 14.474], [5.416, 7.065, 20.273], [8.91, 7.412, 22.51], [3.616, 9.165, 24.461], [8.91, 0.413, 22.511], [0.808, 2.168, 24.515], [8.046, 6.332, 17.173], [2.26, 5.593, 20.826], [3.227, 9.633, 16.892], [6.382, 0.42, 22.702], [3.657, 3.915, 22.504], [1.129, 3.917, 22.7], [4.91, 7.417, 24.089], [7.305, 6.082, 20.936], [7.498, 9.169, 22.995], [2.245, 2.169, 22.987], [5.359, 10.116, 16.726], [6.056, 2.168, 24.516], [5.077, 9.059, 20.41], [7.187, 4.728, 15.998], [7.732, 2.145, 20.832], [4.909, 0.417, 24.088], [10.162, 3.917, 24.094], [3.906, 0.223, 20.476], [9.923, 0.798, 18.883], [1.132, 7.417, 22.701], [6.383, 7.419, 22.704], [3.376, 3.939, 20.448], [4.91, 3.917, 24.088], [6.057, 5.667, 24.516], [8.48, 8.193, 18.207], [8.772, 7.282, 20.155], [6.209, 6.617, 18.444], [7.497, 2.169, 22.994], [3.615, 2.166, 24.458], [3.617, 5.669, 24.459], [0.81, 5.666, 24.514], [10.162, 7.417, 24.093], [6.59, 1.989, 15.856], [7.298, 9.44, 16.958], [3.659, 7.413, 22.503], [3.201, 0.136, 15.032], [2.352, 9.296, 20.861], [8.907, 3.916, 22.511], [7.497, 5.668, 22.996], [6.056, 9.17, 24.515], [2.064, 7.569, 19.952], [7.115, 0.299, 18.577], [5.167, 10.464, 13.265], [10.332, 6.844, 13.99], [6.662, 5.485, 13.932], [0.017, 8.567, 17.087], [7.09, 4.073, 20.021], [5.099, 4.96, 20.462], [8.64, 5.528, 18.906], [3.438, 7.683, 16.064], [0.465, 8.806, 14.767], [8.956, 2.892, 16.764], [9.769, 6.639, 16.195], [8.428, 7.628, 11.229], [4.418, 6.0, 17.236], [3.503, 4.061, 18.433], [6.56, 3.455, 13.012], [8.216, 6.706, 13.195], [1.587, 3.865, 14.521], [9.016, 10.282, 16.427], [2.97, 4.509, 16.082], [4.908, 1.672, 14.469]]}, "structure_after_r2SCAN": {"cell_angstrom": [10.5, 10.5, 30.0], "elements": "O O O Si O O Si O O Si Si Si O O Si Si O Si O Si O Si Si Si O O Si O Si O O O Si Si O O Si O O Si O O Si O O O O O O O O O O Si O Si Si O O Si O O O O O O O O Si O O O O Hf Hf O O O O O O O O Hf Hf O O Hf O O O Hf O O O O Hf Hf O O O O Hf O Hf O O O Hf O Hf Hf O O O O O Hf Hf Hf O O O Hf Hf O O Hf O Hf O O O Hf O Hf O O O O Hf O Hf O O Gd Gd Gd Gd O O O O O O Gd Gd O O O Gd O O Gd", "tags": "01101111001111000100001000001101110101111011110100001100111001111000101021211221222121121211111111222211122221221211122112212211122222112112221111111111111111111111", "positions_angstrom": [[9.99, 1.163, 5.681], [6.93, 1.51, 11.163], [2.193, 6.287, 14.229], [6.334, 0.602, 7.47], [10.313, 8.266, 9.634], [4.925, 6.344, 14.402], [10.471, 3.443, 12.087], [0.292, 7.896, 12.003], [8.33, 4.993, 8.173], [7.31, 4.896, 9.437], [10.485, 1.902, 9.618], [3.995, 8.799, 9.919], [9.152, 1.087, 9.928], [9.118, 2.598, 12.412], [10.016, 8.405, 8.061], [2.273, 7.023, 7.291], [2.165, 5.665, 6.392], [3.538, 7.172, 14.5], [5.89, 4.426, 8.757], [10.462, 2.546, 6.47], [2.137, 4.033, 8.462], [7.879, 7.685, 6.247], [3.008, 3.27, 11.844], [8.198, 4.75, 6.556], [9.816, 9.944, 7.56], [5.176, 10.099, 6.918], [4.969, 8.501, 7.14], [7.59, 0.715, 6.452], [7.595, 2.836, 11.807], [7.185, 6.288, 10.193], [8.616, 7.689, 7.685], [3.708, 3.328, 13.3], [7.715, 3.361, 16.537], [1.012, 7.619, 10.619], [2.608, 6.528, 8.816], [10.575, 3.336, 10.434], [9.007, 10.452, 6.235], [3.536, 2.136, 10.83], [2.942, 4.631, 10.936], [7.714, 0.396, 10.266], [2.842, 10.499, 12.136], [3.49, 7.952, 6.696], [3.262, 3.485, 17.027], [3.495, 8.452, 13.49], [7.808, 3.837, 10.551], [4.819, 8.794, 11.298], [8.546, 9.016, 5.484], [5.443, 2.053, 19.806], [6.987, 0.029, 8.835], [0.841, 7.789, 7.34], [8.214, 6.169, 5.713], [1.482, 3.083, 6.109], [2.471, 8.279, 10.392], [4.245, 9.587, 12.621], [6.249, 7.796, 6.402], [5.566, 3.624, 7.358], [2.12, 5.184, 9.636], [10.572, 4.707, 13.092], [1.254, 0.974, 10.09], [2.477, 4.132, 6.877], [10.492, 2.224, 8.052], [7.884, 9.585, 11.112], [0.668, 1.811, 14.777], [3.604, 10.351, 9.561], [1.493, 2.804, 12.388], [5.664, 2.043, 7.67], [4.088, 3.887, 6.73], [4.992, 8.235, 8.729], [2.757, 0.732, 10.626], [6.736, 4.058, 6.309], [0.86, 5.989, 10.326], [9.41, 3.754, 6.126], [4.069, 0.645, 22.408], [8.81, 0.67, 20.063], [2.657, 5.902, 22.893], [2.994, 2.351, 20.792], [8.351, 9.301, 20.707], [9.277, 2.403, 24.373], [9.279, 9.399, 24.374], [1.733, 2.966, 16.91], [1.542, 0.652, 22.608], [6.793, 4.154, 22.608], [1.22, 9.403, 24.42], [5.784, 1.577, 17.917], [10.573, 0.652, 24.0], [7.331, 7.901, 16.014], [2.391, 8.714, 18.09], [2.658, 9.402, 22.894], [0.5, 7.682, 19.549], [9.278, 5.904, 24.375], [1.59, 10.593, 16.54], [10.613, 1.588, 16.9], [3.972, 0.495, 18.394], [4.14, 7.149, 19.079], [4.385, 2.398, 16.581], [6.898, 3.425, 17.959], [1.592, 0.126, 14.441], [5.776, 7.313, 20.25], [9.321, 7.646, 22.416], [4.028, 9.4, 24.366], [9.321, 0.648, 22.417], [1.219, 2.403, 24.421], [8.323, 6.532, 17.143], [2.617, 5.827, 20.76], [3.568, 9.856, 16.825], [6.794, 0.654, 22.608], [4.068, 4.149, 22.41], [1.54, 4.152, 22.605], [5.321, 7.652, 23.995], [7.669, 6.337, 20.865], [7.909, 9.403, 22.901], [2.656, 2.403, 22.893], [5.688, 10.303, 16.653], [6.467, 2.402, 24.421], [5.44, 9.3, 20.339], [7.497, 4.91, 15.941], [8.128, 2.346, 20.758], [5.32, 0.651, 23.994], [10.573, 4.152, 23.999], [4.256, 0.469, 20.392], [10.28, 0.955, 18.794], [1.542, 7.651, 22.607], [6.794, 7.654, 22.61], [3.732, 4.184, 20.376], [5.321, 4.152, 23.994], [6.468, 5.902, 24.422], [8.773, 8.397, 18.179], [9.147, 7.507, 20.082], [6.557, 6.837, 18.414], [7.908, 2.403, 22.9], [4.026, 2.4, 24.364], [4.028, 5.903, 24.365], [1.221, 5.901, 24.42], [10.573, 7.651, 23.999], [6.929, 2.155, 15.802], [7.634, 9.64, 16.914], [4.07, 7.648, 22.408], [3.47, 0.32, 14.965], [2.725, 9.536, 20.793], [9.318, 4.15, 22.417], [7.908, 5.903, 22.902], [6.467, 9.404, 24.421], [2.425, 7.809, 19.914], [7.468, 0.505, 18.513], [5.376, 10.53, 13.184], [10.508, 6.973, 14.018], [6.807, 5.521, 13.864], [0.372, 8.713, 17.156], [7.46, 4.293, 19.964], [5.449, 5.187, 20.358], [8.99, 5.752, 18.85], [3.673, 7.862, 16.013], [0.721, 8.929, 14.77], [9.28, 3.071, 16.711], [10.063, 6.795, 16.228], [8.504, 7.622, 11.218], [4.74, 6.219, 17.212], [3.731, 4.264, 18.36], [6.668, 3.418, 13.002], [8.374, 6.769, 13.197], [1.784, 3.954, 14.568], [9.348, 10.465, 16.383], [3.391, 4.691, 15.951], [5.218, 1.799, 14.386]]}, "run_times": ["melt and quench of 2 cells with the learned potential PET-MAD, 64 runs (164 atoms): 2,354 to 4,982 s each on 4 vCPUs (AMD EPYC, Intel Xeon).", "r²SCAN relaxation in VASP, 128 runs (164 atoms): 1,077 to 14,718 s each on 16 vCPUs (AMD EPYC, Intel Xeon).", "HSE06 single point in VASP, 4 runs (164 atoms): 1,086 to 1,858 s each on 16 vCPUs (AMD EPYC)."]}